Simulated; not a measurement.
{"formula": "Nd3MnGaS7", "space_group": "P6_3", "property": "dielectric response", "method": {"name": "r²SCAN finite displacements for the vibrations and the Born charges, by forces and Berry phases, and HSE06 perturbation theory for the electronic permittivity, at 0 K, in its magnetic order", "program": "our DFT code", "known_error": "In our tests of this method on magnetic insulators in which HSE06 gave a value, most of them with a U, the electronic permittivity was typically 5% from the measured one (12 crystals, whose mean errors reached 10%), and the static one typically 7% (15, many measured at room temperature, whose mean errors reached 21%), but no tested crystal had 4f in the core."}, "notes": ["The indices and the reflectance, at normal incidence, hold well below the gap and above the vibrations, and the polarisability is by Clausius and Mossotti's relation. A single permittivity is a mean over directions, and the single index and the reflectance follow from the mean electronic permittivity. The principal indices are listed lowest first, and the birefringence is their spread.", "Tensors have x along a and y in the plane of a and b, and a Born tensor is that of the atom at its site's listed position, with a row for each direction of the field. An element's sites are numbered in the structure's order.", "The listed frequencies are harmonic, at Γ and transverse, with each degenerate set given once. Stability away from Γ wasn't calculated.", "The static permittivity is for a cell that keeps its shape, so it leaves out any part from a piezoelectric strain.", "The remaining notes are on the crystal's structure and ground state.", "Nd is calculated as trivalent, with its 4f electrons held in the core, so their moment and levels are left out. Its PAW file is pslibrary's, regenerated with an added f projector that was set by agreement with VASP.", "r²SCAN can choose the wrong magnetic order, or give one to a crystal that really has none."], "caution": "Some of these results are doubtful; see the notes after them.", "structure": {"cell": {"a": 10.011, "c": 6.154}, "sites": [["Nd", "6c", 0.1483, 0.3772, 0], ["Mn", "2a", 0, 0, 0.3019], ["Ga", "2b", "1/3", "2/3", 0.4212], ["S", "2b", "1/3", "2/3", 0.7854], ["S", "6c", 0.0963, 0.2375, 0.5658], ["S", "6c", 0.0953, 0.5754, 0.2711]], "relaxed_in": "r²SCAN", "starting_structure": "a calculated one from the Materials Project"}, "values": {"static_permittivity": 16.6, "electronic_permittivity": 6.46, "ionic_permittivity": 10.2, "refractive_index": 2.54, "principal_refractive_indices": [2.531, 2.531, 2.563], "birefringence": 0.032, "reflectance_below_the_gap": 0.19, "electronic_polarisability_Å3_per_formula_unit": 41.2, "static_permittivity_tensor": [[15.6, 0, 0], [0, 15.6, 0], [0, 0, 18.8]], "electronic_permittivity_tensor": [[6.41, 0, 0], [0, 6.41, 0], [0, 0, 6.57]], "born_charges_e": [{"site": "Nd", "mean": 4.18, "tensor": [[3.57, -0.14, 0.24], [-0.05, 5.15, 0.58], [0.18, 0, 3.81]]}, {"site": "Mn", "mean": 2.29, "tensor": [[1.96, -0.02, 0], [0.02, 1.96, 0], [0, 0, 2.96]]}, {"site": "Ga", "mean": 2.63, "tensor": [[2.42, 0.07, 0], [-0.07, 2.42, 0], [0, 0, 3.06]]}, {"site": "S1", "mean": -2.42, "tensor": [[-2.26, -0.01, 0], [0.01, -2.26, 0], [0, 0, -2.75]]}, {"site": "S2", "mean": -2.64, "tensor": [[-2.75, -0.04, 0.13], [-0.15, -2.28, -0.38], [0.06, -0.22, -2.89]]}, {"site": "S3", "mean": -2.37, "tensor": [[-2.65, 0.21, 0.23], [0.25, -2.46, -0.14], [0.38, -0.13, -2.01]]}], "infrared_active_frequencies_cm-1": [50, 77, 87, 90, 112, 137, 145, 152, 167, 175, 199, 201, 217, 217, 233, 241, 253, 273, 292, 339, 344, 381], "permittivity_that_each_adds": [0.17, 0.06, 0.1, 0.1, 0.31, 0.99, 0.01, 2.65, 0.41, 0.97, 0.16, 2.12, 0.56, 0.05, 0.02, 0.34, 0.79, 0.08, 0.0, 0.19, 0.01, 0.1], "other_optical_frequencies_cm-1": [75, 77, 82, 84, 98, 115, 128, 133, 163, 180, 187, 188, 201, 224, 231, 240, 250, 255, 260, 276, 278, 346, 349, 382], "highest_polar_longitudinal_frequency_cm-1": 396}, "ground_state": {"method": "r²SCAN", "program": "our DFT code", "energy_above_hull_meV_per_atom": 0, "magnetic_order_without_4f_moments": "antiferromagnetic"}, "notes_on_the_results": {"notes": ["Perturbation theory here doesn't take r²SCAN with spin, so the electronic permittivity is HSE06's, on the same structure. The field's k-mesh was a little too coarse. So HSE06's response is corrected by half of the change that PBEsol+U shows from that mesh to a converged one, since HSE06's electronic permittivity changed by about that share in our tests. Uncorrected, the mean electronic permittivity is 6.35.", "Of the 10.2 that the ions add to the mean permittivity, 2.65 comes from the vibration at 152 cm⁻¹ (kinetic energy 46% S, 33% Nd and 18% Mn), 2.12 from that at 201 cm⁻¹ (69% S and 22% Mn) and 0.99 from that at 137 cm⁻¹ (40% Nd, 36% S and 21% Mn). The lowest vibration that adds 0.1 or more is at 50 cm⁻¹ (84% Nd and 15% S), and adds 0.17. The polar vibrations' mean frequency, weighted by what each adds and taken over inverse squares, is 153 cm⁻¹.", "The lowest optical vibration's kinetic energy is 84% Nd and 15% S, and the highest one's 78% S and 22% Ga.", "A comparison in PBEsol, with a U of 3.9 eV on Mn, on the crystal relaxed again, gave no result. One of its runs stopped before its end. That relaxation, and any run in PBEsol with phonons or Berry phases, count in this record's times, but not in its values.", "The remaining notes are on the crystal's structure and ground state.", "Without a U, the gap in r²SCAN of a compound with moments on an open d shell can be several times too narrow."]}, "run_times": {"this_property": ["Our DFT code, r²SCAN finite-difference Γ-point phonons with their ground state (24 atoms, 45 k-points, spin-polarised): 25 min on 16 vCPUs (AMD EPYC).", "Our DFT code, r²SCAN single point with Berry-phase polarisation, 25 runs (24 atoms, 45 k-points, spin-polarised): 24 to 50 s each on 16 vCPUs (AMD EPYC), summing to 18 min.", "Our DFT code, HSE06 single point (24 atoms, 12 k-points, spin-polarised): 4.5 min on 16 vCPUs (AMD EPYC).", "Our DFT code, HSE06 DFPT permittivity and Born charges with their ground state (24 atoms, 12 k-points, spin-polarised): 27 min on 32 vCPUs (AMD EPYC).", "Our DFT code, PBEsol+U single point (24 atoms, 36 k-points, spin-polarised): 65 s on 4 vCPUs (AMD EPYC).", "Our DFT code, PBEsol+U single point, 2 runs (24 atoms, 96 k-points, spin-polarised): 33 to 40 s each on 16 vCPUs (AMD EPYC).", "Our DFT code, PBEsol+U single point with band energies, 8 runs (24 atoms, 96 k-points, spin-polarised): from 47 s (bands at 25 k-points) to 1.9 min (bands at 98 k-points) on 16 vCPUs (AMD EPYC), summing to 11 min.", "Our DFT code, PBEsol+U DFPT permittivity and Born charges with their ground state (24 atoms, 12 k-points, spin-polarised): 1.8 min on 16 vCPUs (AMD EPYC).", "Our DFT code, PBEsol+U DFPT permittivity and Born charges with their ground state (24 atoms, 45 k-points, 288-point k-mesh for the field's response in a reduced basis, spin-polarised): 10 min on 32 vCPUs (Intel Xeon).", "Our DFT code, PBEsol+U relaxation (24 atoms, 36 k-points, spin-polarised, 8 steps): 2.4 min on 16 vCPUs (AMD EPYC).", "Our DFT code, PBEsol+U DFPT Γ-point phonons, permittivity and Born charges with their ground state, unfinished (24 atoms, 45 k-points, spin-polarised): 94 min on 16 vCPUs (AMD EPYC).", "Together these used 62 vCPU-hours."]}}